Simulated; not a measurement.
{"formula": "CaPd3Al", "space_group": "Cm", "property": "Bader charges", "method": {"name": "r²SCAN, with Bader's analysis of the density", "program": "our DFT code", "known_error": "In our tests on over 100 crystals, our DFT code's and VASP's mean charges of an element differed by 0.01 e in the median, and by about 0.3 e at most, in perchlorates, where our DFT code's match a calculation with all the electrons."}, "notes": ["Sites are numbered by element in the order of the structure's list, and are given only where an element's atoms differ by 0.05 e or more.", "A Bader charge is not an oxidation state: in a salt it's usually smaller, and in an alloy it also counts how the atoms share the space.", "Our own script averages the atoms' charges, and gives any maximum of the density on a bond between two like atoms of a non-metal or metalloid to those atoms.", "Electrons between the atoms, as in an electride, count as an atom's unless the density has a maximum there."], "values": {"mean_charges_e": {"Ca": 1.39, "Pd": -1.05, "Al": 1.76}, "charges_of_unlike_sites_e": {"Ca1": 1.42, "Ca2": 1.36, "Pd1": -1.23, "Pd2": -1.07, "Pd3": -1.09, "Pd4": -0.91, "Al1": 1.71, "Al2": 1.81}, "mean_basin_volumes_Å3": {"Ca": 13.1, "Pd": 23.0, "Al": 7.9}}, "structure": {"cell": {"a": 9.935, "b": 5.743, "c": 7.691, "beta": 124.84}, "sites": [["Ca", "2a", 0, 0, 0], ["Ca", "2a", 0.0927, 0, 0.5666], ["Pd", "2a", 0.4124, 0, 0.9496], ["Pd", "2a", 0.5891, 0, 0.5344], ["Pd", "4b", 0.328, 0.2415, 0.1817], ["Pd", "4b", 0.3614, 0.2368, 0.5905], ["Al", "2a", 0.6272, 0, 0.8783], ["Al", "2a", 0.6792, 0, 0.2876]], "relaxed_in": "r²SCAN", "starting_structure": "a calculated one from the Alexandria database"}, "ground_state": {"method": "r²SCAN", "program": "our DFT code", "energy_above_hull_meV_per_atom": 84, "magnetic_order": "none"}, "run_times": {"this_property": ["Our DFT code, r²SCAN single point with Bader charges (10 atoms, 525 k-points): 22 s on 16 vCPUs (AMD EPYC)."]}}